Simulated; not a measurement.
{"film": "organosilicate glass (SiCOH) with two methyl groups to three Si", "guest": "Hf", "charge": "0", "method": "Plane-wave PAW DFT in our DFT code, at Γ, in fixed periodic cells with one added atom of the guest. Many starts were proposed by a learned potential, and r²SCAN found every structure here, with a cutoff of 330 eV, coarse grids and a held total spin. Energies are single points at those structures, with a free spin and the program's search for lower electronic states, in r²SCAN, r²SCAN+rVV10 and PBEsol at 570 eV, and in HSE06 and DD-PBE0 at 510 eV. (The cutoffs are smooth, and the program's warnings quote their upper ends, 10% higher.) Another method may prefer another site, spin or path than r²SCAN's. DD-PBE0 is PBE0 with 1/ε∞ of exact exchange, here 0.48. A full shell with a wide gap was tested for a magnetic state only in r²SCAN. There is no spin–orbit coupling, and no thermal or zero-point term. A cell's highest filled and lowest empty Kohn–Sham levels are given where they lie at the guest, shifted for its images, which can put them outside the gap.", "cells": "The film is modelled by 5 periodic cells, with no surface, which were chosen from 12 for a low energy and a wide gap. Each was built from chosen groups, with no dangling bond, by Wooten, Winer and Weaire's bond switching on our own rough springs, at a chosen 1.45 g/cm³, so its chemistry is assumed, and a deposited film has more defects. The learned potential PET-MAD-S 1.6 then relaxed each, with or without a brief anneal, and kept whichever of 50 or more local disturbances lowered it, and r²SCAN+rVV10 relaxed it to zero stress. This record uses 4 of them.", "check_against_measurements": "This film and charge haven't been checked. In the method's main check, which it missed, singly charged ions' barriers in SiO₂ and As₂Se₃ were about a quarter too low. Six looser comparisons were from 56% too low to 31% too high, and four disputed or doubtful measurements were missed by factors of 2 to 9.", "known_errors": "Cells' barriers scatter by a median 21% of their mean. A missed chain leaves a barrier too high, and a missed site too low. Searched twice as hard from another seed, 11 barriers under 2.8 eV moved by a mean of 7% (37% at worst). Higher ones are usually too high: 11 moved by a mean of 12% (39% at worst), mostly downwards. The RPA, at r²SCAN's structures, differed from 113 full shells' barriers by a mean of 4%, and VASP's r²SCAN from 14 barriers by 1%. In cells four times as large, 9 barriers at charge +1 moved by a mean of 1.4%, and 3 other saddles weren't found again. Real films have rarer and deeper traps, and other defects, than a few small cells do.", "film_alone": {"atoms_in_a_cell": {"Si": 27, "C": 18, "O": 45, "H": 54}, "density_g_per_cm3": 1.6, "r²SCAN_permittivity_at_Γ_as_a_median_of_three_cells": {"static": 3.08, "optical": 2.09}, "gap_at_Γ_eV": {"r²SCAN": 6.3, "r²SCAN+rVV10": 6.16, "PBEsol": 5.66, "HSE06": 7.13, "DD-PBE0": 9.95}}, "definitions": "A cell's barrier is the highest top on the lowest chain of hops found that takes the guest from its lowest site to a site at least 10 Å away, and counts from the lowest site. The search, in r²SCAN, pulled the guest from the low sites in many directions, ran elastic bands between some of them, converged the saddles that mattered, and relaxed to both sides of each. The other methods were run only at the first site and r²SCAN's one or two highest tops, so they can miss their own highest. It's that atom's own barrier, with no field and no other defect. The charge is the whole cell's, and the barrier has no correction for its images. The film's strain energy is that of its atoms as they stand, with the guest taken away, over the untouched film. Its lasting change compares the last site with the first, each emptied and relaxed. Two of the film's atoms count as bonded up to 0.33 Å over their covalent radii's sum, unless both are Si, Ge, B or P and they share two or more N, O or C neighbours. A bond is listed as broken or made only if their distance also changes by over 0.5 Å, and a metal's contacts with metals, Si or Ge aren't listed.", "this_charge's_mean_energy_over_the_stablest_at_mid-gap_eV": {"r²SCAN": 0.0, "HSE06": 0.0}, "mean_barrier_eV": {"r²SCAN+rVV10": 6.64, "PBEsol": 6.26, "HSE06": 6.98, "DD-PBE0": 7.34}, "methods_spread_percent_of_r²SCAN's": 16, "methods_agree_on_the_cells'_order": false, "rates": {"about": "log₁₀ of the rate a second of such a move, from each method's mean barrier, with an assumed prefactor of 10¹³ a second, no field, and the film and the charge unchanged. An error of 0.2 eV is 1.5 powers of ten at 400 °C.", "100 °C": {"r²SCAN": -78.0, "r²SCAN+rVV10": -76.7, "PBEsol": -71.5, "HSE06": -81.3, "DD-PBE0": -86.1, "r²SCAN's_slowest_and_fastest_cells": [-101.1, -60.1]}, "400 °C": {"r²SCAN": -37.5, "r²SCAN+rVV10": -36.7, "PBEsol": -33.9, "HSE06": -39.3, "DD-PBE0": -42.0, "r²SCAN's_slowest_and_fastest_cells": [-50.3, -27.5]}}, "by_cell": {"cell 1": {"search": "271 pulls (83 of them drawing together atoms of the film that had lost a bond) and 5 bands met 265 sites and 4 converged saddles, in 19,144 force calls, of which the last 8,413 gained little or nothing.", "barrier_eV": {"r²SCAN+rVV10": 7.56, "PBEsol": 7.36, "HSE06": 7.96, "DD-PBE0": 8.34}, "r²SCAN": {"lowest_site": {"film's_bonds_changed": {"broken": {"Si–O": 3, "C–H": 1}, "made": {"Si–C": 1, "Si–H": 1}}, "neighbours_Å": "O 1.91, O 1.95, O 1.97, O 2.13", "guest's_Bader_charge_e": 2.54, "cell's_moment_μB": 0, "highest_filled_level": {"over_the_film's_valence_edge_eV": 2.24, "share_on_the_guest": 0.15}, "lowest_empty_level": {"over_the_film's_valence_edge_eV": 6.2, "share_on_the_guest": 0.34}, "film's_strain_energy_eV": 15.65, "atoms_within_3.6_Å_of_the_guest_xyz": "O 1.77 -0.22 0.69; O -1.02 -1.66 0.05; O -0.86 1.28 1.22; O 0.03 1.67 -1.32; Si 0.70 0.46 -2.50; Si -0.98 -2.70 -1.20; O 0.60 -2.86 -1.59; H 1.04 -2.55 1.93; Si 2.93 0.48 1.58; Si -1.13 1.89 2.66"}, "highest_top": {"distance_from_the_lowest_site_Å": 3.5, "film's_bonds_changed_since_then": "none", "neighbours_Å": "O 1.94, O 2.03, H 2.26, H 2.31, O 2.31, H 2.33, H 2.37", "guest's_Bader_charge_e": 2.1, "cell's_moment_μB": 0.0, "guest's_Hirshfeld_moment_μB": 0.65, "highest_filled_level": {"over_the_film's_valence_edge_eV": 3.4, "share_on_the_guest": 0.44}, "film's_strain_energy_eV": 16.33, "atoms_within_3.6_Å_of_the_guest_xyz": "O -1.41 -0.03 -1.33; O 0.57 1.51 -1.24; H 1.21 -1.46 1.24; H -0.85 1.38 1.64; O 1.55 1.47 0.90; H -0.77 -0.48 2.15; H 0.99 -1.31 -1.71; C -1.06 0.57 2.38; C 2.02 -1.05 1.89; H 2.39 -0.15 -1.82; Si 1.53 2.58 -0.47; C 1.78 -0.87 -2.37; Si 2.23 0.78 2.23; H -2.14 0.55 2.50; Si -1.70 0.47 -2.90; O -0.89 3.28 0.21; H 2.92 -1.37 1.36"}, "hops": [{"top_eV": 5.35, "top_is": "the highest point of a pull or a band, as no saddle converged", "neighbours_at_the_top_Å": "O 1.91, O 1.93, O 2.29, H 2.65, Si 2.97", "next_site_eV": 0.21, "neighbours_there_Å": "O 1.92, O 1.94, O 1.94, O 1.97, H 2.53", "guest_moves_Å": 1.6, "film's_largest_move_Å": 2.7, "lesser_sites_passed": 2}, {"top_eV": 4.74, "top_is": "the highest point of a pull or a band, as no saddle converged", "neighbours_at_the_top_Å": "O 1.90, O 1.90, O 2.06, O 2.44, O 2.59, H 2.64", "next_site_eV": 0.25, "neighbours_there_Å": "O 1.92, O 1.94, O 1.94, O 1.97, H 2.52", "guest_moves_Å": 0.0, "film's_largest_move_Å": 1.4, "lesser_sites_passed": 3}, {"top_is": "the highest point of a pull or a band, as no saddle converged", "neighbours_at_the_top_Å": "O 1.94, O 2.03, H 2.26, H 2.31, O 2.31, H 2.33, H 2.37", "next_site_eV": 0.61, "neighbours_there_Å": "O 1.93, O 1.93, O 1.99, O 2.60, Si 2.65", "guest_moves_Å": 1.3, "film's_largest_move_Å": 2.3}, {"top_eV": 5.79, "top_is": "the highest point of a pull or a band, as no saddle converged", "neighbours_at_the_top_Å": "H 1.85, O 1.91, O 2.00, O 2.24, O 2.35, O 2.47", "next_site_eV": 1.02, "neighbours_there_Å": "H 1.86, O 1.94, C 2.22, O 2.28, O 2.31, Si 2.77", "guest_moves_Å": 2.9, "film's_largest_move_Å": 4.7, "lesser_sites_passed": 10}, {"top_eV": 6.2, "top_is": "the highest point of a pull or a band, as no saddle converged", "neighbours_at_the_top_Å": "H 1.81, O 1.88, O 1.92, O 2.15, H 2.52", "next_site_eV": 2.12, "neighbours_there_Å": "H 1.86, O 1.91, O 1.98, C 2.20, H 2.39, O 2.45, H 2.61", "guest_moves_Å": 2.1, "film's_largest_move_Å": 3.9, "lesser_sites_passed": 3}, {"top_eV": 6.77, "top_is": "the highest point of a pull or a band, as no saddle converged", "neighbours_at_the_top_Å": "H 1.80, O 1.93, C 2.20, O 2.29, O 2.56", "next_site_eV": 5.19, "neighbours_there_Å": "O 1.74, H 1.83, H 2.18, O 2.31, O 2.33, O 2.59, O 2.82", "guest_moves_Å": 6.9, "film's_largest_move_Å": 7.1, "lesser_sites_passed": 4}], "film's_bonds_changed_at_the_end": {"broken": {"Si–O": 4, "Si–C": 1, "Si–H": 1}, "made": {"Si–O": 5, "Si–Si": 1, "Si–C": 1}}, "lasting_change_in_the_film_eV": 1.74}}, "cell 2": {"search": "274 pulls (101 of them drawing together atoms of the film that had lost a bond) and 4 bands met 246 sites and 4 converged saddles, in 18,868 force calls, of which the last 7,821 gained little or nothing.", "barrier_eV": {"r²SCAN+rVV10": 8.32, "PBEsol": 7.81, "HSE06": 8.64, "DD-PBE0": 8.97}, "r²SCAN": {"lowest_site": {"film's_bonds_changed": {"broken": {"Si–O": 7, "C–H": 1}, "made": {"Si–O": 3, "Si–Si": 1, "Si–C": 1, "Si–H": 1}}, "neighbours_Å": "O 1.92, O 1.92, O 1.94, O 1.97", "guest's_Bader_charge_e": 2.67, "cell's_moment_μB": 0, "film's_strain_energy_eV": 17.88, "atoms_within_3.6_Å_of_the_guest_xyz": "O -1.03 1.51 -0.56; O -1.05 -0.74 1.42; O 1.61 0.74 0.79; O 0.14 -1.19 -1.56; Si -2.09 2.44 0.24; Si 1.35 -1.64 -2.52; Si 2.20 2.21 1.16; Si -2.30 -1.34 2.28"}, "highest_top": {"distance_from_the_lowest_site_Å": 4.8, "film's_bonds_changed_since_then": {"broken": {"Si–Si": 1, "Si–O": 2, "Si–H": 1, "C–H": 1}, "made": {"Si–O": 4, "Si–Si": 1, "C–H": 1}}, "neighbours_Å": "O 1.73, H 1.82, O 2.13, H 2.46", "guest's_Bader_charge_e": 2.33, "cell's_moment_μB": 0, "lowest_empty_level": {"over_the_film's_valence_edge_eV": 3.52, "share_on_the_guest": 0.68}, "film's_strain_energy_eV": 17.96, "atoms_within_3.6_Å_of_the_guest_xyz": "O -1.33 -0.49 -0.99; H 0.44 -1.51 0.92; O -0.26 1.62 1.35; H -2.33 -0.09 0.78; H -1.62 -1.05 2.12; C -2.21 -0.17 1.87; O -0.71 2.98 -0.76; H -0.08 -2.96 -1.18; Si 0.09 3.15 0.61; Si -1.54 1.41 2.54; H 2.42 1.39 1.89; O 1.66 2.99 0.30; H -1.83 -2.81 -1.01; H 2.29 -2.66 -0.66"}, "hops": [{"top_eV": 4.32, "neighbours_at_the_top_Å": "H 1.95, O 2.00, O 2.00, O 2.00, O 2.22, O 2.42", "next_site_eV": 2.11, "neighbours_there_Å": "H 1.81, O 1.93, O 1.98, O 2.00, O 2.35, O 2.61", "guest_moves_Å": 2.0, "film's_largest_move_Å": 4.8, "lesser_sites_passed": 4}, {"top_is": "the highest point of a pull or a band, as no saddle converged", "neighbours_at_the_top_Å": "O 1.73, H 1.82, O 2.13, H 2.46", "next_site_eV": 5.2, "neighbours_there_Å": "O 1.75, H 1.82, O 2.26, H 2.28, O 2.31, H 2.50, O 2.67, O 2.83", "guest_moves_Å": 5.5, "film's_largest_move_Å": 6.0, "lesser_sites_passed": 3}, {"top_eV": 7.06, "top_is": "the highest point of a pull or a band, as no saddle converged", "neighbours_at_the_top_Å": "O 1.75, H 1.84, O 2.24, H 2.29, O 2.29, O 2.50, H 2.59, O 2.91", "next_site_eV": 1.81, "neighbours_there_Å": "O 1.92, O 1.95, O 2.01, O 2.01, O 2.31, O 2.45", "guest_moves_Å": 4.0, "film's_largest_move_Å": 4.4, "lesser_sites_passed": 2}, {"top_eV": 5.74, "top_is": "the highest point of a pull or a band, as no saddle converged", "neighbours_at_the_top_Å": "O 1.92, O 1.98, O 1.99, O 2.08, O 2.18", "next_site_eV": 1.75, "neighbours_there_Å": "O 1.92, O 1.94, O 2.00, O 2.01, O 2.32, O 2.49", "guest_moves_Å": 0.0, "film's_largest_move_Å": 1.8}, {"top_eV": 5.77, "top_is": "the highest point of a pull or a band, as no saddle converged", "neighbours_at_the_top_Å": "O 1.93, O 1.94, O 1.96, O 2.01, O 2.28, O 2.84, O 2.94", "next_site_eV": 1.43, "neighbours_there_Å": "O 1.92, O 1.94, O 1.99, O 2.01, O 2.30, O 2.63", "guest_moves_Å": 0.1, "film's_largest_move_Å": 2.7}, {"top_eV": 4.64, "top_is": "the highest point of a pull or a band, as no saddle converged", "neighbours_at_the_top_Å": "O 1.92, O 1.93, O 1.93, O 2.24, O 2.29", "next_site_eV": 1.53, "neighbours_there_Å": "O 2.00, O 2.01, O 2.03, O 2.05, O 2.26, O 2.36, O 2.40", "guest_moves_Å": 0.8, "film's_largest_move_Å": 4.1, "lesser_sites_passed": 2}], "film's_bonds_changed_at_the_end": {"broken": {"Si–O": 6, "Si–Si": 1, "Si–H": 1, "C–H": 1}, "made": {"Si–O": 6, "Si–Si": 1, "Si–H": 1, "C–H": 1}}, "lasting_change_in_the_film_eV": -6.31}}, "cell 3": {"search": "390 pulls (149 of them drawing together atoms of the film that had lost a bond) and 19 bands met 351 sites and 21 converged saddles, in 33,112 force calls, of which the last 377 gained little or nothing.", "barrier_eV": {"r²SCAN": 5.46, "r²SCAN+rVV10": 5.41, "PBEsol": 4.73, "HSE06": 5.5, "DD-PBE0": 6.03}, "r²SCAN": {"lowest_site": {"film's_bonds_changed": {"broken": {"Si–O": 2, "C–H": 2}, "made": {"Si–H": 1, "Si–C": 1}}, "neighbours_Å": "H 1.84, O 1.92, O 1.96, C 2.24, O 2.42", "guest's_Bader_charge_e": 2.48, "cell's_moment_μB": 0, "highest_filled_level": {"over_the_film's_valence_edge_eV": 1.1, "share_on_the_guest": 0.13}, "lowest_empty_level": {"over_the_film's_valence_edge_eV": 6.2, "share_on_the_guest": 0.43}, "film's_strain_energy_eV": 14.51, "atoms_within_3.6_Å_of_the_guest_xyz": "H 0.40 1.42 1.11; O 1.63 -0.25 -1.00; O -1.22 0.35 -1.49; C -0.14 -1.86 1.24; O -2.19 -0.20 1.01; H 0.42 -1.50 2.12; H 0.28 -2.81 0.91; Si -1.94 -1.79 1.44; H -2.67 2.11 0.28; Si 2.46 -0.30 -2.39; Si -1.67 1.17 -2.79; Si -3.39 0.85 0.50"}, "highest_top": {"distance_from_the_lowest_site_Å": 9.4, "film's_bonds_changed_since_then": {"broken": {"Si–H": 1, "Si–O": 3}, "made": {"Si–O": 2, "C–H": 1}}, "neighbours_Å": "H 1.86, O 2.05, O 2.17, O 2.28, O 2.31, Si 2.71", "guest's_Bader_charge_e": 2.47, "cell's_moment_μB": 0, "highest_filled_level": {"over_the_film's_valence_edge_eV": 1.71, "share_on_the_guest": 0.0}, "lowest_empty_level": {"over_the_film's_valence_edge_eV": 4.91, "share_on_the_guest": 0.31}, "film's_strain_energy_eV": 18.57, "atoms_within_3.6_Å_of_the_guest_xyz": "H -0.40 -0.53 1.74; O -1.75 0.16 -1.07; O 1.72 1.27 -0.36; O -0.79 -2.08 -0.52; O -0.48 2.18 -0.61; Si 1.24 -0.28 -2.40; Si -2.02 -1.36 -1.49; O 1.77 -1.79 1.62; H -2.26 0.14 2.09; H -2.53 1.67 1.25; Si 3.17 0.71 -0.83; Si 2.96 -0.69 1.82; O 3.53 -0.41 0.33; O 2.37 0.57 2.60"}, "hops": [{"top_eV": 4.31, "top_is": "the highest point of a pull or a band, as no saddle converged", "neighbours_at_the_top_Å": "O 1.93, H 1.98, H 2.01, O 2.31, O 2.44", "next_site_eV": 1.94, "neighbours_there_Å": "H 1.84, O 1.99, O 2.05, O 2.39, O 2.45, Si 2.64, O 2.88", "guest_moves_Å": 3.2, "film's_largest_move_Å": 4.6, "lesser_sites_passed": 8}, {"top_eV": 4.59, "top_is": "the highest point of a pull or a band, as no saddle converged", "neighbours_at_the_top_Å": "H 1.80, O 1.88, H 2.32, O 2.45, O 2.68, Si 3.08", "next_site_eV": 0.39, "neighbours_there_Å": "H 1.83, O 1.93, C 2.33, O 2.42, O 2.46, O 2.58, Si 2.69", "guest_moves_Å": 2.2, "film's_largest_move_Å": 3.7, "lesser_sites_passed": 1}, {"top_eV": 2.78, "neighbours_at_the_top_Å": "H 1.82, C 2.18, O 2.34, O 2.36, O 2.45, Si 2.67", "next_site_eV": 1.27, "neighbours_there_Å": "H 1.83, O 1.97, O 2.23, O 2.30, C 2.34, Si 2.75", "guest_moves_Å": 1.3, "film's_largest_move_Å": 2.9, "lesser_sites_passed": 2}, {"top_eV": 4.44, "neighbours_at_the_top_Å": "H 1.89, O 1.96, O 2.07, O 2.33, Si 2.50, O 2.56", "next_site_eV": 1.63, "neighbours_there_Å": "H 1.83, O 1.93, O 1.93, O 1.93", "guest_moves_Å": 3.2, "film's_largest_move_Å": 2.8, "lesser_sites_passed": 4}, {"top_eV": 5.46, "top_is": "the highest point of a pull or a band, as no saddle converged", "neighbours_at_the_top_Å": "H 1.86, O 2.05, O 2.17, O 2.28, O 2.31, Si 2.71", "next_site_eV": 2.88, "neighbours_there_Å": "H 1.87, O 1.99, O 2.00, H 2.38, O 2.38, H 2.56, Si 2.66, O 2.82", "guest_moves_Å": 2.0, "film's_largest_move_Å": 3.8, "lesser_sites_passed": 1}, {"top_eV": 5.19, "top_is": "the highest point of a pull or a band, as no saddle converged", "neighbours_at_the_top_Å": "H 1.90, O 1.95, H 2.23, O 2.25, O 2.50, H 2.52, Si 2.58, O 2.59", "next_site_eV": 2.79, "neighbours_there_Å": "H 1.90, O 1.94, O 1.94, O 2.33, O 2.40, Si 2.80", "guest_moves_Å": 0.9, "film's_largest_move_Å": 2.9, "lesser_sites_passed": 1}], "film's_bonds_changed_at_the_end": {"broken": {"Si–H": 1, "Si–O": 2}, "made": {"Si–O": 2, "C–H": 1}}, "lasting_change_in_the_film_eV": -0.78}}, "cell 4": {"search": "334 pulls (134 of them drawing together atoms of the film that had lost a bond) and 9 bands met 301 sites and 13 converged saddles, in 25,048 force calls, of which the last 8,508 gained little or nothing.", "barrier_eV": {"r²SCAN": 5.41, "r²SCAN+rVV10": 5.27, "PBEsol": 5.13, "HSE06": 5.82, "DD-PBE0": 6.0}, "r²SCAN": {"lowest_site": {"film's_bonds_changed": {"broken": {"Si–O": 3, "C–H": 1}, "made": {"Si–C": 1, "Si–H": 1}}, "neighbours_Å": "O 1.90, O 1.91, O 1.92, Si 2.76", "guest's_Bader_charge_e": 2.42, "cell's_moment_μB": 0, "highest_filled_level": {"over_the_film's_valence_edge_eV": 1.71, "share_on_the_guest": 0.25}, "lowest_empty_level": {"over_the_film's_valence_edge_eV": 5.81, "share_on_the_guest": 0.42}, "film's_strain_energy_eV": 14.55, "atoms_within_3.6_Å_of_the_guest_xyz": "O -1.03 1.29 -0.94; O -0.99 -1.63 -0.09; O 0.24 0.35 1.87; Si 2.48 0.16 -1.21; H 3.00 1.42 -0.57; Si -2.20 -2.42 -0.84; Si -1.92 2.65 -0.96; H -3.15 -0.24 1.46; Si -0.02 0.74 3.43"}, "highest_top": {"distance_from_the_lowest_site_Å": 3.6, "film's_bonds_changed_since_then": {"broken": {"Si–C": 1, "Si–H": 1}, "made": {"Si–O": 2}}, "neighbours_Å": "H 1.79, O 1.96, O 2.16, C 2.21, O 2.91, O 2.97", "guest's_Bader_charge_e": 2.14, "cell's_moment_μB": 0.0, "guest's_Hirshfeld_moment_μB": 0.46, "highest_filled_level": {"over_the_film's_valence_edge_eV": 4.02, "share_on_the_guest": 0.37}, "film's_strain_energy_eV": 12.69, "atoms_within_3.6_Å_of_the_guest_xyz": "H 1.38 0.61 0.96; O -1.48 0.80 1.01; O 0.41 2.05 -0.56; C 1.77 -0.27 -1.30; H 2.15 -1.02 -0.56; Si 2.01 1.45 -0.87; O -0.79 -2.51 1.25; O -1.86 -2.07 -1.02; H 2.02 -0.56 -2.32; Si -0.98 -3.20 -0.20; Si -1.73 2.07 2.01; O 0.50 -3.27 -0.81; Si 0.06 3.50 0.19"}, "hops": [{"top_eV": 5.41, "top_is": "the highest point of a pull or a band, as no saddle converged", "neighbours_at_the_top_Å": "H 1.79, O 1.96, O 2.16, C 2.21, O 2.91, O 2.97", "next_site_eV": 2.09, "neighbours_there_Å": "H 1.82, O 1.94, C 2.33, O 2.42, O 2.54, Si 2.69", "guest_moves_Å": 2.4, "film's_largest_move_Å": 2.6, "lesser_sites_passed": 2}, {"top_eV": 5.39, "top_is": "the highest point of a pull or a band, as no saddle converged", "neighbours_at_the_top_Å": "O 1.91, H 2.31, O 2.32, O 2.32, Si 2.36, H 2.39", "next_site_eV": 1.36, "neighbours_there_Å": "O 1.92, O 1.93, O 1.95, O 2.29", "guest_moves_Å": 3.6, "film's_largest_move_Å": 3.2, "lesser_sites_passed": 3}, {"top_eV": 5.09, "top_is": "the highest point of a pull or a band, as no saddle converged", "neighbours_at_the_top_Å": "O 1.88, O 2.37, O 2.59, O 2.68, Si 2.69, Si 3.45", "next_site_eV": 1.23, "neighbours_there_Å": "O 1.99, O 2.00, O 2.33, O 2.35, Si 2.73, O 2.80", "guest_moves_Å": 5.0, "film's_largest_move_Å": 3.2, "lesser_sites_passed": 3}, {"top_eV": 5.19, "top_is": "the highest point of a pull or a band, as no saddle converged", "neighbours_at_the_top_Å": "O 2.06, O 2.08, O 2.30, O 2.43, Si 2.93", "next_site_eV": 1.38, "neighbours_there_Å": "O 1.95, O 1.99, O 2.33, O 2.35, Si 2.69, Si 2.81", "guest_moves_Å": 1.1, "film's_largest_move_Å": 3.2, "lesser_sites_passed": 7}, {"top_eV": 4.62, "neighbours_at_the_top_Å": "O 1.92, O 2.29, O 2.38, Si 2.58, Si 2.71, O 2.77", "next_site_eV": 1.61, "neighbours_there_Å": "O 1.93, O 2.01, O 2.30, O 2.37, Si 2.69, Si 2.82", "guest_moves_Å": 1.0, "film's_largest_move_Å": 3.2, "lesser_sites_passed": 3}, {"top_eV": 5.08, "top_is": "the highest point of a pull or a band, as no saddle converged", "neighbours_at_the_top_Å": "O 1.98, O 2.14, H 2.31, O 2.33, Si 2.52, O 2.55, Si 2.75", "next_site_eV": 3.46, "neighbours_there_Å": "O 1.96, O 1.99, O 2.35, H 2.63, Si 2.64, Si 2.74", "guest_moves_Å": 2.7, "film's_largest_move_Å": 2.0}], "film's_bonds_changed_at_the_end": {"broken": {"Si–C": 1, "Si–H": 1, "Si–O": 3}, "made": {"Si–O": 4, "C–H": 1}}, "lasting_change_in_the_film_eV": -6.37}}}, "doubts": ["Some of these results are doubtful; see the notes after them."], "notes_on_the_results": {"doubts": ["At the highest top in cell 1, in r²SCAN, r²SCAN+rVV10, PBEsol, HSE06 and DD-PBE0, much of the spin lies in the film, away from the guest.", "At the highest top in cell 1, the state in r²SCAN, r²SCAN+rVV10, PBEsol, HSE06 and DD-PBE0 has opposite spins on different atoms, but the structure was found without spin.", "The highest top in cell 1 is the highest point of a pull or a band, as no saddle converged, so it's rough.", "In cell 1 the single points put the barrier far from the search's own, so an electronic state probably differs.", "In cell 1 the guest leaves the film damaged, so a lower way probably exists, which may be a collective one.", "The highest top in cell 2 is the highest point of a pull or a band, as no saddle converged, so it's rough.", "The highest top in cell 3 is the highest point of a pull or a band, as no saddle converged, so it's rough.", "The search in cell 3 was still finding lower chains or sites near its end.", "At the highest top in cell 4, in r²SCAN, r²SCAN+rVV10, PBEsol and HSE06, an electron lies in the film, away from the guest.", "At the highest top in cell 4, in DD-PBE0, much of the spin lies in the film, away from the guest.", "At the highest top in cell 4, the state in r²SCAN, r²SCAN+rVV10, HSE06 and DD-PBE0 has opposite spins on different atoms, but the structure was found without spin.", "At the highest top in cell 4, the program questions the state or energy in PBEsol (changed_orbitals).", "The highest top in cell 4 is the highest point of a pull or a band, as no saddle converged, so it's rough."]}, "run_times": ["further relaxations at one charge, in r²SCAN at the searches' cutoff, in our DFT code, 4 runs (145 atoms): 133 to 165 s each on one H100.", "a stretch of the search for hops, in r²SCAN at the searches' cutoff, in our DFT code, 8 runs (145 atoms): 377 to 3,594 s each on one H100.", "searches for saddles and their ends with a learned potential, and not DFT, 8 runs (145 atoms): 1,015 to 1,531 s each on one shared H100.", "single points in r²SCAN, with the search for lower states, in our DFT code, 16 runs (144 to 145 atoms): 151 to 2,722 s each on 8 vCPUs (AMD EPYC 9755).", "single points in r²SCAN, then r²SCAN+rVV10, then PBEsol, with the search for lower states, in our DFT code, 9 runs (145 atoms): 219 to 669 s each on 8 vCPUs (AMD EPYC 9755).", "single points in HSE06, then DD-PBE0, with the search for lower states, in our DFT code, 9 runs (145 atoms): 31 to 55 s each on one H100.", "relaxations of the film with the guest taken out, in r²SCAN at the searches' cutoff, in our DFT code, 4 runs (144 atoms): 851 to 1,116 s each on 4 vCPUs (AMD EPYC 9755)."]}